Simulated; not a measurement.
{"formula": "CdZnSn2Sb4", "space_group": "I-4", "property": "orbital make-up of the electronic states", "method": {"name": "r²SCAN+rVV10, with Löwdin's projections of the states", "program": "our DFT code", "known_error": "In our tests on 61 crystals, our DFT code and VASP agreed within 0.05 eV on a centre and 1 point on a share nine times in ten, but another choice of orbitals often changes a share by 10 to 60% of itself, and typically moves a centre by 0.1 eV, or by 0.3 for an early metal's d and 0.7 for a metal's p."}, "notes": ["Our DFT code projects the states on free atoms' orbitals, made orthogonal by Löwdin's method, and our own script averages over energy, so counts and shares are approximate.", "A shell's centre is the mean energy of the middle 80% of its filled states, over all its element's atoms, and its marks are the means around their 10% and 90% points. Its count includes its share of the bonds, so a formally empty shell has one too.", "In our tests against measurement (in arXiv:1505.05245 and arXiv:2007.11150), r²SCAN put the d states of Zn and Cd 1.6 to 3.2 eV too high.", "Energies are from the valence-band top, and states are counted down to −17 eV. A shell may have gaps between its marks, so its centre is a mean and needn't be a level. Weight in a distant band can pull a mark far out, and the centre too.", "The shares of the highest filled and the lowest empty state are means over any states that are degenerate with them. Those within 0.3 eV can differ, since a flatter band nearby can outweigh that state.", "The rest of the states lies in shells that aren't named, such as most elements' outer s, or in no orbital, as between the atoms. Most metals' empty p shells aren't projected on, so their neighbours' counts and shares take in part of that weight.", "These states are calculated without spin–orbit coupling, which would split Sb 5p and Sn 5p, and could mix or swap the make-up of the band edges."], "caution": "Some of these results are doubtful; see the notes after them.", "structure": {"cell": {"a": 6.396, "c": 12.789}, "sites": [["Cd", "2a", 0, 0, 0], ["Zn", "2c", 0, 0.5, 0.25], ["Sn", "2b", 0, 0, 0.5], ["Sn", "2d", 0, 0.5, 0.75], ["Sb", "8g", 0.2356, 0.2611, 0.1294]], "relaxed_in": "r²SCAN+rVV10", "starting_structure": "a calculated one from the Open Quantum Materials Database"}, "values": {"filled_shells": {"Cd 4d": {"electrons_per_atom": 10.0, "centre_eV": -8.83, "lower_mark_eV": -9.4, "upper_mark_eV": -8.6}, "Zn 3d": {"electrons_per_atom": 10.0, "centre_eV": -7.35, "lower_mark_eV": -7.5, "upper_mark_eV": -7.1}, "Sn 5s": {"electrons_per_atom": 1.4, "centre_eV": -8.07, "lower_mark_eV": -11.0, "upper_mark_eV": -5.2}, "Sn 5p": {"electrons_per_atom": 2.4, "centre_eV": null, "lower_mark_eV": null, "upper_mark_eV": -1.6}, "Sb 5s": {"electrons_per_atom": 1.7, "centre_eV": -9.45, "lower_mark_eV": -11.0, "upper_mark_eV": -4.8}, "Sb 5p": {"electrons_per_atom": 3.8, "centre_eV": -2.63, "lower_mark_eV": -6.1, "upper_mark_eV": -0.9}}, "shares_within_0.3_eV_of_the_valence_band_top_percent": {"Sb 5p": 83, "Sn 5p": 7, "Sb 5s": 1, "Cd 4d": 1, "Zn 3d": 1, "the rest": 5}, "shares_within_0.3_eV_of_the_conduction_band_bottom_percent": {"Sb 5p": 31, "Sb 5s": 24, "Sn 5s": 23, "Sn 5p": 2, "the rest": 21}, "shares_of_the_highest_filled_state_percent": {"Sb 5p": 85, "Sn 5p": 5, "Sb 5s": 2, "Cd 4d": 1, "Zn 3d": 1, "the rest": 6}, "shares_of_the_lowest_empty_state_percent": {"Sb 5s": 30, "Sn 5s": 26, "Sb 5p": 19, "the rest": 25}}, "ground_state": {"method": "r²SCAN+rVV10", "program": "our DFT code", "energy_above_hull_meV_per_atom": 4, "magnetic_order": "none"}, "notes_on_the_results": {"notes": ["Part of Sn 5p lies far down, among the s bands, which pull its lower mark down to −9.7 eV, and can pull its centre too, which comes out at −3.82 eV, so neither is given as a value.", "At the conduction-band bottom the band is so light that few k-points lie near it, so the shares within 0.3 eV of it may be off by 10 points.", "The remaining notes are on the crystal's structure and ground state.", "In r²SCAN+rVV10, a gap as narrow as this crystal's is often half the real one, or less."]}, "run_times": {"this_property": ["Our DFT code, r²SCAN+rVV10 single point with density of states (8 atoms, 6×6×6 k-mesh, 10×10×10 k-mesh for the density of states): 48 s on 16 vCPUs (AMD EPYC)."]}}